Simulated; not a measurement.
{"formula": "MnPaAsO6", "space_group": "P-31c", "property": "relaxed structure and formation energy", "method": {"name": "r²SCAN+U (U = 1.7 eV on Mn)", "program": "dft", "known_error": "On oxides and halides with a U in our tests, it missed measured formation enthalpies by 0.03 eV per atom and volumes by 1% on average."}, "notes": ["A learned potential took the relaxation's first steps, and DFT finished it. No distortion of lower symmetry was looked for, except any that an order of spins or orbitals brings, so the crystal may be unstable against one.", "The values with spin–orbit coupling rest on a further run, with no atom moved and the spins started along c. All the others leave it out. With Pa to Cm we haven't tested the coupling's effect on the formation energy against measurement, and it can differ much between functionals and between programs.", "The hull is built from a list of measured and predicted phases of these elements, in the same method. Most of those were relaxed by a learned potential and then loosely by DFT, which in a few left the potential's cell as it was.", "The energies of the metals with a U, and of O₂, F₂ and Cl₂, each have a shift that is fitted to measured formation enthalpies.", "Our list of phases has no other structure of this formula, so none was compared.", "Few compounds of Pa have been made, so a missing competing phase is likelier than usual.", "Protactinium has no stable isotope, so this crystal is radioactive.", "In our tests on oxides of divalent Mn or Ni, the gap in r²SCAN with a U was mostly too narrow, by up to 1.8 eV.", "r²SCAN+U can choose the wrong magnetic order, or give one to a crystal that really has none."], "structure": {"cell": {"a": 5.351, "c": 8.886}, "sites": [["Mn", "2b", 0, 0, 0], ["Pa", "2c", "1/3", "2/3", 0.25], ["As", "2d", "2/3", "1/3", 0.25], ["O", "12i", 0.0484, 0.3779, 0.6343]], "relaxed_in": "r²SCAN+U (U = 1.7 eV on Mn)", "before_relaxation": {"source": "a calculated one from the Alexandria database", "space_group": "P-31c", "cell": {"a": 5.393, "c": 9.106}, "sites": [["Mn", "2b", 0, 0, 0], ["Pa", "2c", "1/3", "2/3", 0.25], ["As", "2d", "2/3", "1/3", 0.25], ["O", "12i", 0.045, 0.3761, 0.6352]]}}, "values": {"formation_energy_eV_per_atom": -2.411, "energy_above_hull_meV_per_atom": 198, "band_gap_eV": 2.8, "gap_is_direct": false, "least_direct_gap_eV": 2.91, "density_g_per_cm3": 6.89, "volume_Å3_per_atom": 12.24, "magnetic_order": "antiferromagnetic", "kind_of_order_is_decided_in_this_method": true, "net_moment_μB_per_formula_unit": 0.0, "formation_energy_with_spin_orbit_eV_per_atom": -2.423, "band_gap_with_spin_orbit_eV": 2.72, "dimensions_of_bonding": 3, "is_polar": false, "nearest_neighbours_Å": {"As–O": 1.85, "Pa–O": 2.19, "Mn–O": 2.25}, "neighbours": {"Mn": "6 O at 2.25 Å [MnO₆ octahedron, angles 86 to 94°]", "Pa": "6 O at 2.19 Å [PaO₆ octahedron, angles 72 to 100°]", "As": "6 O at 1.85 Å [AsO₆ octahedron]", "O": "1 As at 1.85 Å, 1 Pa at 2.19 Å and 1 Mn at 2.25 Å"}, "shortest_distances_of_other_pairs_Å": {"Mn–Pa": 3.8}, "lowest_mixture_of_other_formulas": [{"formula": "Mn2As2O7", "space_group": "C2/m", "share_of_atoms": 0.611, "formation_energy_eV_per_atom": -1.753, "structure_is_from": "the Materials Project"}, {"formula": "Pa2O5", "space_group": "R-3m", "share_of_atoms": 0.389, "formation_energy_eV_per_atom": -3.954, "structure_is_from": "our own calculations"}], "energy_above_that_mixture_meV_per_atom": 198}, "notes_on_the_results": {"notes": ["Through its 6 O, Mn shares corners with 6 Pa and 6 As. Through its 6 O, Pa shares edges with 3 As, and corners with 6 Mn. Through its 6 O, As shares edges with 3 Pa, and corners with 6 Mn.", "The formation energy is relative to Mn's fitted energy, tetragonal Pa, black As (not its usual form) and O₂'s fitted energy.", "Occupations of the d shells' natural orbitals, out of 1 for each spin, with U = 1.7 eV on Mn: Mn, majority 1.00, 0.99 × 4 and minority 0.08 × 2, 0.02 × 3.", "The band gap is indirect, from L to Γ. The least direct gap lies at L."]}, "run_times": {"relaxation_and_ground_state": ["The learned potential PET-OMat, first guess at the structure, which DFT may not use (18 atoms): 14 s on 4 vCPUs (AMD EPYC).", "r²SCAN+U single point, 5 runs (18 atoms, spin-polarised): from 20 s (48 k-points, light settings) to 36 s (48 k-points) on 4 vCPUs (Intel Xeon), summing to 2.1 min.", "r²SCAN+U single point, 7 runs (spin-polarised): from 13 s (36 atoms, 24 k-points, light settings) to 41 s (36 atoms, 48 k-points, light settings) on 16 vCPUs, summing to 2.6 min.", "r²SCAN+U relaxation (18 atoms, 48 k-points, spin-polarised, 5 steps): 25 s on 16 vCPUs (Intel Xeon).", "r²SCAN+U single point with band energies, 2 runs (18 atoms, 245 k-points, spin-polarised): 26 s (bands at 36 k-points) and 27 s (bands at 74 k-points) on 16 vCPUs (Intel Xeon).", "r²SCAN+U single point with band energies (18 atoms, 48 k-points, bands at 11 k-points, spin-polarised): 27 s on 4 vCPUs (Intel Xeon).", "r²SCAN+U+SOC single point with band energies (18 atoms, 48 k-points, bands at 11 k-points): 66 s on 16 vCPUs (Intel Xeon).", "Together these used 92 vCPU-minutes."]}}